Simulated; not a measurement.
{"formula": "Fe3Al2Si3O12", "space_group": "Cc", "property": "band gap", "method": {"name": "HSE06, without phonons or spin–orbit coupling", "program": "dft", "known_error": "In our tests on 44 magnetic insulators of 3d metals, HSE06 missed the measured gap, mostly an edge of absorption, by 0.7 eV on average, and was usually too wide."}, "notes": ["Excitations within a partly filled d shell can absorb light far below this gap.", "Coordinates of k are in the reciprocal axes of the conventional cell.", "The remaining notes are on the crystal's structure and ground state.", "The measured crystal that matches it was made under high pressure, and may be only metastable at normal pressure.", "r²SCAN+U can choose the wrong magnetic order, or give one to a crystal that really has none.", "With a U, an order of the d orbitals can distort a crystal far more than it really does."], "caution": "The crystal's structure or ground state is in some doubt; see the notes after the results.", "structure": {"cell": {"a": 16.314, "b": 11.537, "c": 11.535, "beta": 134.99}, "sites": [["Fe", "4a", 0, 0.0018, 0], ["Fe", "4a", 0.0002, 0.4979, 0.2502], ["Fe", "4a", 0.123, 0.2524, 0.2493], ["Fe", "4a", 0.2464, 0.375, 0.6198], ["Fe", "4a", 0.2509, 0.1249, 0.125], ["Fe", "4a", 0.3731, 0.2479, 0.9995], ["Al", "4a", 0.2479, 0.0009, 0.373], ["Al", "4a", 0.2488, 0.4985, 0.8726], ["Al", "4a", 0.4965, 0.2512, 0.8723], ["Al", "4a", 0.499, 0.2497, 0.3744], ["Si", "4a", 0.123, 0.2495, 0.7472], ["Si", "4a", 0.2474, 0.125, 0.6235], ["Si", "4a", 0.2483, 0.375, 0.1239], ["Si", "4a", 0.373, 0.2504, 0.4973], ["Si", "4a", 0.4971, 0.0003, 0.9971], ["Si", "4a", 0.4969, 0.4997, 0.2469], ["O", "4a", 0.0324, 0.1994, 0.5598], ["O", "4a", 0.0327, 0.2982, 0.7548], ["O", "4a", 0.0447, 0.4024, 0.453], ["O", "4a", 0.0464, 0.0972, 0.8874], ["O", "4a", 0.0947, 0.0486, 0.2544], ["O", "4a", 0.0952, 0.4531, 0.1863], ["O", "4a", 0.1502, 0.2163, 0.4777], ["O", "4a", 0.1505, 0.2855, 0.076], ["O", "4a", 0.1983, 0.0338, 0.6712], ["O", "4a", 0.2003, 0.4657, 0.9779], ["O", "4a", 0.2125, 0.3471, 0.7864], ["O", "4a", 0.2144, 0.1526, 0.8874], ["O", "4a", 0.2813, 0.3477, 0.4532], ["O", "4a", 0.2829, 0.1527, 0.3581], ["O", "4a", 0.296, 0.0347, 0.5741], ["O", "4a", 0.2984, 0.4656, 0.2707], ["O", "4a", 0.3449, 0.2151, 0.7704], ["O", "4a", 0.3453, 0.2831, 0.173], ["O", "4a", 0.4001, 0.0489, 0.9914], ["O", "4a", 0.4002, 0.4488, 0.0601], ["O", "4a", 0.4467, 0.4026, 0.7862], ["O", "4a", 0.4489, 0.0975, 0.3583], ["O", "4a", 0.4637, 0.2025, 0.686], ["O", "4a", 0.4643, 0.2995, 0.4918]], "relaxed_in": "r²SCAN+U (U = 2.5 eV on Fe)", "starting_structure": "a measured one from the Crystallography Open Database"}, "values": {"band_gap_eV": 3.91, "gap_type": "direct", "valence_top_at": "zone-boundary point k = (0.5, 0.5, 0)", "conduction_bottom_at": "zone-boundary point k = (0.5, 0.5, 0)", "least_direct_gap_eV": 3.91, "sizes_of_the_largest_moments_within_atomic_spheres_μB": {"Fe": 3.56}}, "ground_state": {"method": "r²SCAN+U", "program": "dft", "energy_above_hull_meV_per_atom": 0, "band_gap_eV": 3.19, "magnetic_order": "ferrimagnetic", "kind_of_order_is_decided_in_this_method": false}, "notes_on_the_results": {"notes": ["Both edges belong to the spin of the positive moments.", "The valence bands are as high at the zone-boundary point k = (1, 0, 0), to within 0.01 eV.", "The conduction bands are as low at the zone-boundary point k = (0, 0, 0.5), to within 0.01 eV.", "The remaining notes are on the crystal's structure and ground state.", "The crystal's structure is within 0.1 Å of space group Ia-3d.", "The crystal's relaxation began in space group Ia-3d with 80 atoms in the primitive cell, and didn't keep that symmetry.", "The magnetic order is undecided, since the lowest states are too close to rank with confidence. Its opposed Fe moments are equal, as in an antiferromagnet, and it counts as ferrimagnetic only because no symmetry relates their sites."]}, "run_times": {"this_property": ["HSE06 single point (80 atoms, 2×2×2 k-mesh, spin-polarised): 1.7 min on 32 vCPUs (AMD EPYC)."]}}